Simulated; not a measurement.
{"material": "amorphous C₇₀H₃₀ at 2.425 g/cm³", "nominal_atomic_percent": {"C": 70.0, "H": 30.0}, "how_its_cells_were_made": "Learned potentials (NEPs) cooled 6 melts of about 127 atoms (starting temperature 4000 K) at 8.8 to 140 K/ps, at the stated density. Of several coolings of each, the amorphous one of lowest energy was annealed by the learned potential PET-MAD. The amorphous ones were 5 from NEP89. VASP, in r²SCAN+rVV10 without spin, then relaxed each glass's atoms at 0 K. Springs hindered gas molecules from forming while it was hot. The density is an input. So fast a quench leaves far more dangling bonds than a real film has, and the composition may really crystallise or unmix.", "remarks": ["Some of these results are doubtful; see the notes after them."], "cell": "Number 2 of 5. One cell's values scatter about the glass's.", "atoms_in_the_cell": {"C": 89, "H": 38}, "structure": {"method": "A learned potential's quench, last relaxed in r²SCAN+rVV10 by our DFT code.", "cubic_cell_side_angstrom": 9.119, "positions_angstrom": {"C": [[4.24, 8.16, 6.16], [5.45, 8.8, 2.84], [1.78, 8.65, 6.98], [6.65, 7.37, 5.74], [3.32, 1.68, 2.9], [8.34, 3.91, 5.93], [4.15, 0.55, 6.4], [6.25, 9.02, 7.46], [8.4, 0.72, 0.3], [7.65, 5.55, 7.92], [7.53, 2.46, 6.32], [2.92, 4.43, 8.92], [5.22, 4.54, 4.35], [7.68, 5.11, 6.57], [8.98, 7.35, 1.85], [6.9, 5.87, 5.54], [5.53, 0.88, 3.7], [3.84, 7.3, 1.77], [6.5, 7.8, 2.8], [8.37, 4.28, 4.41], [8.28, 2.95, 2.4], [1.64, 2.98, 1.57], [1.54, 1.83, 0.57], [7.46, 3.35, 3.62], [1.67, 4.24, 0.66], [6.43, 3.33, 0.86], [5.61, 5.11, 5.58], [8.28, 1.3, 6.47], [4.78, 6.26, 1.99], [0.66, 0.55, 3.31], [6.18, 8.81, 8.96], [8.09, 7.81, 3.08], [6.9, 0.87, 0.36], [8.63, 3.28, 9.08], [0.55, 4.29, 8.75], [2.59, 4.27, 7.57], [4.16, 4.85, 0.14], [0.15, 1.9, 9.03], [7.81, 9.11, 7.1], [8.8, 6.86, 4.2], [0.69, 4.25, 3.86], [7.78, 5.68, 4.26], [6.13, 1.96, 0.35], [9.02, 7.61, 5.48], [4.48, 4.84, 1.64], [1.23, 4.05, 7.44], [3.43, 1.24, 5.33], [7.84, 3.7, 1.19], [8.66, 6.06, 1.12], [4.93, 1.81, 8.55], [7.92, 8.02, 6.11], [1.91, 8.41, 0.38], [3.03, 2.9, 2.14], [2.95, 0.39, 2.28], [7.01, 5.47, 2.9], [6.41, 5.68, 8.52], [4.17, 8.55, 2.26], [0.64, 3.09, 2.78], [0.7, 3.95, 6.19], [5.61, 7.81, 6.73], [3.45, 4.5, 6.49], [8.66, 8.73, 8.37], [2.15, 0.49, 0.95], [6.14, 2.32, 6.5], [9.0, 5.72, 8.79], [2.93, 4.35, 5.16], [5.1, 5.21, 8.15], [3.4, 4.3, 2.65], [6.25, 4.23, 3.24], [8.38, 0.11, 3.42], [3.59, 7.45, 4.94], [5.54, 3.77, 1.99], [4.23, 1.61, 4.05], [1.32, 7.42, 2.45], [6.05, 6.54, 2.5], [1.29, 7.85, 5.78], [2.08, 7.19, 4.9], [0.88, 1.92, 3.76], [4.75, 4.99, 6.76], [2.39, 7.23, 1.27], [1.52, 4.15, 5.04], [1.61, 8.87, 2.84], [3.87, 4.39, 4.08], [1.18, 6.63, 3.77], [0.89, 6.63, 8.07], [7.91, 5.13, 1.71], [1.01, 8.15, 8.26], [3.3, 8.67, 7.18], [5.4, 1.16, 7.15]], "H": [[4.48, 2.76, 8.32], [0.19, 1.31, 6.19], [7.21, 2.5, 4.22], [8.8, 0.43, 1.25], [3.6, 8.5, 8.2], [7.91, 3.26, 8.27], [8.96, 8.11, 1.12], [5.02, 2.88, 2.27], [5.15, 8.78, 0.17], [2.61, 0.59, 5.04], [6.44, 6.0, 0.42], [6.06, 0.65, 4.63], [2.97, 2.16, 5.68], [0.33, 1.8, 7.96], [3.6, 2.74, 1.21], [7.74, 0.7, 2.77], [8.13, 7.85, 8.7], [5.47, 7.07, 7.49], [2.51, 4.92, 2.66], [1.89, 6.26, 8.21], [8.01, 0.35, 4.42], [4.15, 6.56, 4.71], [6.6, 7.86, 0.15], [4.13, 1.18, 8.95], [0.21, 2.07, 4.6], [6.2, 3.92, 0.0], [6.32, 7.71, 4.76], [6.14, 1.61, 3.19], [5.51, 3.16, 6.35], [4.59, 2.59, 4.27], [0.7, 6.42, 7.04], [3.77, 8.09, 4.08], [2.25, 6.31, 0.76], [1.88, 2.05, 4.15], [2.23, 2.17, 8.9], [1.5, 5.06, 1.34], [8.11, 1.93, 2.14], [1.5, 0.57, 6.85]]}}, "density": {"method": "It's an input.", "g_per_cm3": 2.43}, "pressure": {"method": "The static pressure at that density, in r²SCAN+rVV10 by our DFT code.", "known_error": "It was within 1.5 GPa of VASP's in 19 films. It depends on the quench, and isn't a prediction of a deposited film's stress.", "gpa": 7.0}, "thermal_conductivity": {"method": "Calculated by the harmonic theory of Allen and Feldman, in r²SCAN+rVV10 without spin, by our plane-wave PAW DFT code. That relaxed the cell's atoms again at its volume, to 0.003 eV/Å, and found its force constants by perturbation theory, at 500 eV and the k-point (¼, ¼, ¼). They were interpolated to 4×4×4 wavevectors. The long-ranged forces of the Born charges are left out in this cell, where the filled and empty levels at that k-point, which may be a defect's, lie within 0.5 eV, and the levels there are smeared by 0.05 eV. A mode's diffusivity sums its couplings to the others by the heat flux, and we gave that sum's delta function a Gaussian's standard deviation of 2.7 meV, which is four spacings of the lower half of the modes. The modes have Bose–Einstein statistics, and the structure is frozen at every temperature. Anharmonicity, the long free paths of sound waves, any electrons' heat and a film's interfaces are left out.", "known_error": "It failed its check, and can read far too low. For 17 films of silicon nitride, silicon and carbon at room temperature, it gave a median 0.7 of the measured value, and 0.4 to 1.0 for eight in ten. It told them apart no better than one constant does. Hydrogenated silicon came out at a third of the measured value, and a bulk diamond-like carbon at under a tenth. Three carbon films read 0.8 to 1.5 at room temperature, and 0.4 to 0.9 at 100 K.", "cautions": ["Some of these results are doubtful; see the notes after them."], "at_300_k_w_per_m_k": 1.68, "along_x_y_and_z_at_300_k_w_per_m_k": [2.06, 1.33, 1.65], "by_temperature_w_per_m_k": {"100 K": 0.425, "150 K": 0.778, "200 K": 1.12, "250 K": 1.42, "300 K": 1.68, "400 K": 2.07, "500 K": 2.33, "600 K": 2.5}, "notes_on_the_results": {"cautions": ["In this cell, halving or doubling the Gaussian changes the value at 300 K by 10%.", "In this cell, halving or doubling the Gaussian changes the value at 100 K by 32%."]}}, "notes_on_the_results": {"remarks": ["1 of the 6 melts ended with crystallites or stacked layers, and is left out."]}, "run_times": ["r²SCAN+rVV10 relaxation, perturbation theory and Allen–Feldman sums in our DFT code (127 atoms): 428 s on 16 vCPUs (AMD EPYC)."]}